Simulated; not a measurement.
{"formula": "Ba3Pb2ThO9", "space_group": "P-3m1", "property": "electric field gradients and quadrupole couplings", "method": {"name": "r²SCAN", "program": "dft", "known_error": "In our tests on 74 crystals, 83 quadrupole couplings of various elements lay typically 10% from the measured ones, and within 25% four times in five, though small ones can be far off."}, "notes": ["The gradients are for atoms at rest. Vzz is the tensor's principal value of largest size. A coupling is the size of eQVzz/h, for the isotope's tabulated quadrupole moment Q (Stone, IAEA, INDC(NDS)-0833, 2021). A site's number counts its element's sites in the structure's order.", "Spin–orbit coupling is left out, which can move the gradients at and beside Pb and Th. In our tests it moved some heavy elements' by next to nothing, and Bi's in Bi₂Se₃ by over half.", "We haven't compared a gradient at Pb and Th with measurement, so the known error doesn't cover it.", "The remaining notes are on the crystal's structure and ground state.", "The gap in r²SCAN is typically 20 to 30% too narrow, by our tests."], "values": {"sites": {"Ba1": {"Vzz_1e21_V_per_m2": 0.32, "asymmetry": 0.0, "isotope": "137Ba", "quadrupole_coupling_size_MHz": 1.84, "highest_NQR_line_MHz": 0.921}, "Ba2": {"Vzz_1e21_V_per_m2": 0.99, "asymmetry": 0.0, "isotope": "137Ba", "quadrupole_coupling_size_MHz": 5.65, "highest_NQR_line_MHz": 2.83}, "Pb": {"Vzz_1e21_V_per_m2": 3.69, "asymmetry": 0.0}, "Th": {"Vzz_1e21_V_per_m2": -16.4, "asymmetry": 0.0, "isotope": "229Th", "quadrupole_coupling_size_MHz": 1234, "highest_NQR_line_MHz": 370}, "O1": {"Vzz_1e21_V_per_m2": 11.7, "asymmetry": 0.04, "Vzz_axis": "towards a neighbouring Pb", "isotope": "17O", "quadrupole_coupling_size_MHz": 7.22, "highest_NQR_line_MHz": 2.17}, "O2": {"Vzz_1e21_V_per_m2": 5.25, "asymmetry": 0.08, "Vzz_axis": "along its bonds to Pb and Th", "isotope": "17O", "quadrupole_coupling_size_MHz": 3.25, "highest_NQR_line_MHz": 0.973}}}, "structure": {"cell": {"a": 6.166, "c": 7.681}, "sites": [["Ba", "1a", 0, 0, 0], ["Ba", "2d", "1/3", "2/3", 0.3013], ["Pb", "2d", "1/3", "2/3", 0.8339], ["Th", "1b", 0, 0, 0.5], ["O", "3e", 0.5, 0, 0], ["O", "6i", 0.1678, 0.8322, 0.6791]], "relaxed_in": "r²SCAN", "starting_structure": "a calculated one from the Alexandria database"}, "ground_state": {"method": "r²SCAN", "program": "dft", "energy_above_hull_meV_per_atom": 36, "magnetic_order": "none"}, "notes_on_the_results": {"notes": ["By Löwdin's projections, O1's p orbital along the axis of Vzz holds 1.46 electrons, and the two across it 1.77 each on average; O2's p orbital along the axis of Vzz holds 1.52 electrons, and the two across it 1.72 each on average. These counts move charge from anions to cations, so they compare only between sites with like neighbours, and to about 0.03 electron. In our tests such counts followed large changes of a gradient, but not always those of about 10%."]}, "run_times": {"this_property": ["r²SCAN single point with electric field gradients (15 atoms, 144 k-points): 14 s on 4 vCPUs (Intel Xeon).", "r²SCAN single point (15 atoms, 144 k-points): 20 s on 4 vCPUs (Intel Xeon).", "Together these used 2.3 vCPU-minutes."]}}